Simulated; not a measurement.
{"formula": "HgHF3", "space_group": "P2_1/c", "property": "electric field gradients and quadrupole couplings", "method": {"name": "r²SCAN", "program": "dft", "known_error": "These runs use's own PAW data, which differ from the ground state's."}, "notes": ["The gradients are for atoms at rest. Vzz is the tensor's principal value of largest size. A coupling is the size of eQVzz/h, for the isotope's tabulated quadrupole moment Q (Stone, IAEA, INDC(NDS)-0833, 2021). A site's number counts its element's sites in the structure's order.", "Spin–orbit coupling is left out, which can move the gradients at and beside Hg. In our tests it moved some heavy elements' by next to nothing, and Bi's in Bi₂Se₃ by over half.", "We haven't compared a gradient at Hg with measurement, so the known error doesn't cover it.", "Our tests had no ²H.", "The remaining notes are on the crystal's structure and ground state.", "The gap of a halide in r²SCAN is typically 25 to 35% too narrow, by our tests.", "With spin–orbit coupling a gap in r²SCAN is usually too narrow, so it needn't be nearer the real one than the gap without."], "caution": "Some of these results are doubtful; see the notes after them.", "structure": {"cell": {"a": 5.149, "b": 6.258, "c": 8.318, "beta": 112.64}, "sites": [["Hg", "4e", 0.1434, 0.1472, 0.2091], ["H", "4e", 0.2961, 0.5583, 0.0784], ["F", "4e", 0.1273, 0.1535, 0.9341], ["F", "4e", 0.2263, 0.6098, 0.9228], ["F", "4e", 0.3679, 0.5207, 0.2117]], "relaxed_in": "r²SCAN", "starting_structure": "a calculated one from the Alexandria database"}, "values": {"sites": {"Hg": {"Vzz_1e21_V_per_m2": 16.4, "asymmetry": 0.61, "Vzz_axis": "at 81° to its shortest bond (to F)", "isotope": "201Hg", "quadrupole_coupling_size_MHz": 154, "highest_NQR_line_MHz": 81.6}, "H": {"Vzz_1e21_V_per_m2": 1.12, "asymmetry": 0.09, "isotope": "2H", "quadrupole_coupling_size_MHz": 0.077, "highest_NQR_line_MHz": 0.06}, "F1": {"Vzz_1e21_V_per_m2": -9.9, "asymmetry": 0.98}, "F2": {"Vzz_1e21_V_per_m2": -8.07, "asymmetry": 0.8}, "F3": {"Vzz_1e21_V_per_m2": 11.6, "asymmetry": 0.63}}}, "ground_state": {"method": "r²SCAN", "program": "dft", "energy_above_hull_meV_per_atom": 23, "magnetic_order": "none"}, "notes_on_the_results": {"notes": ["Where the asymmetry is near 1, Vzz's sign and axis say little."]}, "run_times": {"this_property": ["r²SCAN single point with electric field gradients (20 atoms, 144 k-points): 43 s on 4 vCPUs (Intel Xeon)."]}}